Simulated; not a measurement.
{"film": "Mo3Si", "face": "Mo₃Si(110)", "precursor": "MoO2Cl2", "co_reactants": ["SiH4"], "about": "A calculated cycle of thermal atomic layer deposition (ALD), in growth on one face of the film itself, so it says nothing of nucleation on another material. Its values are calculated, and use a measurement only where they say so. The precursor and the process may never have been tried, and volatility wasn't calculated. * marks an adsorbed species, (g) a gas and (s) a solid. Formulas show which atoms are joined, and no multiple bonds.", "caveat": "In rev-vdW-DF2's tests of this slab with Cl, CO and an adatom, a finer k-mesh than the energies' moved an energy of adsorption by up to 0.008 eV (0.5%), a wider cell (where the site was the same) by 0.005 eV (0.3%), and more held layers by 0.05 eV (3.1%), where the percentages are of those energies' mean size.", "series": ["Thermal ALD on Mo₃Si(110) with SiH4, in which the metal's precursor changes", "Thermal ALD on Mo₃Si(110) from MoO2Cl2, in which the co-reactant changes", "Thermal ALD from MoO2Cl2 and SiH4, in which the film or its face changes"], "conditions": "MoO2Cl2 at 10 Pa for 2 s, then SiH4 at 100 Pa for 10 s, each followed by 5 s in vacuum.", "method": {"slab": "The slab was cut from the crystal at rev-vdW-DF2's lattice (a = 4.891 Å), and is 6.7 Å thick, with its lowest 44% of atoms held and Si outermost. In rev-vdW-DF2 it had the lowest surface energy of 15 endings of 5 low-index faces that aren't polar, each in its smallest cell, at chemical potentials midway between those of the film's equilibria with its two neighbouring solids.", "dft": "Plane-wave PAW DFT in our DFT code. Each adsorbed fragment and each step was calculated alone on a slab about 11 to 14 Å wide. Learned potentials proposed poses and paths, and rev-vdW-DF2 gave the structures and the adsorbates' harmonic vibrations. r²SCAN+rVV10, optB88-vdW and RPBE are single points on those. optB88-vdW is close kin to rev-vdW-DF2, so their agreement shows little. RPBE has no dispersion, and can leave a molecule unbound on those structures, which acts as a false barrier to its landing, so its kinetics means little for bulky precursors.", "network": "The steps were listed by rule: the loss of each ligand, the scissions of small fragments, chosen transfers of H and of ligands, and the ways to volatile products. A step outside that list may be faster. A metal complex or silane that any of our cycles doses is taken only in the pose in which it lands, even where a step makes it on the face. Some have a form that is lower by 0.2 to about 2 eV, so such a step can be far too slow.", "rates": "Harmonic transition-state theory, on the adsorbates' own modes less a saddle's lowest, with those under 50 cm⁻¹ raised to that, and ideal gases with their full entropy. There's no tunnelling, and equivalent paths count once. Diffusion and a molecule's landing in its adsorbed state are assumed to have no barrier. An atom joins or leaves a solid, with no barrier, as a bare adatom. On a flat face a lone one usually lies well above the solid, so the last ligand may leave more easily at a real step or island. A metal atom can also do so with one of the face's O, as at a kink, and in a further run with one halogen. Either can give etching, which may or may not be real. Where DFT's layers of a compound film's own elements, or of Al or Zn, gather into islands, atoms also pass straight between those and the solids, which can speed etching as well as growth, though a step's values are a lone adatom's. Other atoms first have to leave theirs.", "simulation": "Our own mean-field rate equations, with 15 sites a nm² and nothing fitted to measurements, ran from the clean face for up to 100 cycles. Residues can go on building up for thousands, so even a growth that isn't marked as still changing may later fall, or stop. By-products never return, one with a metal, Si or B but no C or H leaves no faster than its vapour pressure in that functional allows (where it isn't also a reactant, and the calculated solids and 100 Pa of O2 can make it up; RPBE's is often many powers of ten above the others', and can give false etching), and the face keeps its structure. In a cycle, residues stay on top and block the face, and a solid that their chemical potentials favour is only noted. The precursor was also run by itself, on the steps that all its cycles on this face share, and once more with its metal's carbides, nitrides, oxides and phosphides free to grow and one atomic layer of the film within reach. Any carbon of its own can also become graphite, with no barrier, in a third such run, and in no other. In those three its own O, and its N except on a nitride, are crowded as its other fragments are. No other solid has a surface of its own, so the model can miss the growth of an oxide that ends a real window. The cycles ended sooner only where they repeated exactly, or were very slow to integrate. Any others are marked as still changing if their deposit varied by over 5% plus 0.005 atoms a nm² in the last 30, unless they swing. A swing's mean can depend on the time steps. The metal and each calculated compound of the film's two elements can grow, with no barrier to nucleation or to mixing, though a bare metal atom reaches a compound only through its pure solid, and one atomic layer of the earlier film can react in each cycle, or in the whole of a reactant's run by itself. Many windows rest on that depth. Si or B that nothing takes up stays adsorbed, so its dose limits itself by assumption. Bare foreign adatoms that are under 1e-20 a site name no solid, unless the face also holds islands of them, or bare carbon chains.", "crowding": "A fragment's binding weakens as in DFT's layers of it, or of one with the same two or more atoms other than H, and steeply beyond the densest, which a small cell can make too sharp for a large ligand. Any other, and NH3, is raised by the layer's spreading pressure times its van der Waals footprint, and if it's volatile by at most its binding. Any attraction in DFT's layers is left out, unless single atoms gather into islands. A gas with a calculated vapour pressure counts as volatile above 1e-4 Pa, a sharp switch that can itself start or stop the growth. Only this cycle's own layers lend their curves, so another cycle on this face may crowd the same fragment differently. A molecule that may lie on top of the layer takes almost no room, so one that evaporates slowly can pile up past a layer. A metal complex's saddle is raised as its reactants are, and any other by the mean of its two sides. There are no hydrogen bonds between unlike species, so NH3 and H2O are hindered too much. In 5678 of our rev-vdW-DF2 calculations of a fragment or a saddle in a layer of another, made after this rule was chosen, the mean rise was 0.52 eV, and 0.80 eV by this rule, whose mean error was 0.50 eV (77% of the rises' mean size). 40% of those layers were of O, CO, Cl or F, and 75% on pure metals. A full layer can jam, since a step's products need their whole size in it, which can give a false lack of growth. Growth can be very sensitive to those sizes: making one residue 7% smaller cut one cycle's a hundredfold, and giving fragments that differ only in H their own sizes, in place of one, moved some onsets by over 200 K, in several functionals alike. The model also assumes that H crowds only H, that bare metal atoms crowd only each other, that a co-reactant's own O, N, halogen, Si, B, Al or Zn species crowd only each other (but for O beside a halide or oxide precursor), and that all the rest crowd each other. In DFT's layers those groups do crowd each other. The assumption stands in for a real layer's defects and for reactions on top of it, so the groups' amounts can add up to more than a real face holds. One further run has a single group."}, "checks_against_measurements": ["This model missed our pass mark against published processes (70% of each outcome right, and temperatures within 50 K, better than guessing their median and 75% in order). So did an earlier version, whose cases guided its changes. It ran at its own doses, on flat faces, and is fitted to no case, but wasn't built blind to any. Growth counted, self-limited or not, at any temperature that the paper tried, unless one foreign solid stayed favoured. The figures are rev-vdW-DF2's. Its new cases are too few for a pass. Of 6 processes that grew the metal, it grew it in 3, but all of those are just old cases with one more dose. In 6 that grew an oxide or a nitride, it grew no metal, but nothing else either. For 7 precursors, its temperatures of decomposition were a mean 219 K from the published ones (42% of the absolute temperature; +162 K with its sign), or 120 K (23%; +40 K) if their carbon can become graphite, against 85 K for guessing their median. Many of the published ones are only upper bounds, and one is disputed. On the old cases, which are no test of the changes, it grew the metal in 19 of the 24 that did (RPBE in 4, and rev-vdW-DF2 in 2 if every adsorbate crowds every other), and wrongly in 3 of the 11 that didn't. It was off by 78 K (16%; +58 K) in 18 lowest reported temperatures of growth, against 47 K for guessing, and by 267 K (50%; +255 K) in 8 of decomposition, or 126 K (24%; +37 K) with graphite, against 86 K. Temperatures outside 50 to 650 °C count as those ends, and without graphite 9 of the 15 precursors didn't decompose below 650 °C. Most of the processes that grew the metal burn the ligands of Ru, Rh or Ir, and none confirms the model's growth from a chloride, or of a silicide or an aluminide.", "Against the tabulated enthalpies of 26 whole reactions of 12 precursors (halides, carbonyls and RuO₄), for each molecule of precursor, the mean absolute error was 1.57 eV (47% of the mean size) in rev-vdW-DF2, 1.59 (47%) in r²SCAN+rVV10, 1.94 (57%) in optB88-vdW and 1.76 (52%) in RPBE. Every one was too far uphill in every method, so the methods' spread doesn't show this error. VASP repeated three of them in all but RPBE, and was a further 0.05 to 0.36 eV uphill (2% to 13% of the error). In rev-vdW-DF2, 93 differences between them of over 0.3 eV (5.1 on average) were 15% off, and 95% had the right sign. So rev-vdW-DF2 missed our pass mark (0.5 eV and 15%). For 3 that burn two precursors' ligands, the mean absolute error was 5.53 eV (8.9% of the mean size) in rev-vdW-DF2, 4.46 (7.1%) in r²SCAN+rVV10, 5.67 (9.1%) in optB88-vdW and 4.88 (7.8%) in RPBE. So rev-vdW-DF2 missed our pass mark (the same).", "Against 15 barriers of small molecules on Ru, Rh, Ir and NiAl, derived from measurements (three are those of functionals that match molecular beams, one of them RPBE), the mean absolute error was 0.41 eV (46% of the mean size) in rev-vdW-DF2, 0.50 (55%) in r²SCAN+rVV10, 0.35 (39%) in optB88-vdW and 0.16 (18%) in RPBE. On average rev-vdW-DF2 put the 7 from the gas 0.56 eV (77%) too low, the 5 splittings on the surface 0.29 eV (31%) too low and the 3 recombinations 0.28 eV (22%) too high. In rev-vdW-DF2, 29 differences between them of over 0.2 eV (0.87 on average) were 58% off, and 86% had the right sign. So rev-vdW-DF2 missed our pass mark (0.2 eV and 25%, with differences under 50% off and 85% right in sign). RPBE met it. Trends between faces are barely tested. No measured case had a halogen, a precursor or a large ligand, or was on Mo or a silicide.", "Against 9 binding energies of H, O and small molecules on Ru, Rh and Ir, derived from measurements, the mean absolute error was 0.33 eV (29% of the mean size) in rev-vdW-DF2, 0.49 (43%) in r²SCAN+rVV10, 0.33 (29%) in optB88-vdW and 0.29 (25%) in RPBE. In rev-vdW-DF2, all of them were too strong. RPBE's error is mostly that of NH₃ and two alkanes, which it binds too weakly or not at all. In rev-vdW-DF2, 7 differences between them of over 0.2 eV (0.61 on average) were 25% off, and 100% had the right sign. So rev-vdW-DF2 missed our pass mark (0.2 eV and 25%, with differences under 50% off and 85% right in sign). Trends between faces are barely tested. No measured case had a halogen, a precursor or a large ligand, or was on Mo or a compound."], "this_network": {"fragments": 45, "steps": {"with a saddle": 64, "with no saddle on their lowest proposed path": 4, "with an estimated top": 2, "dropped, since a fragment of theirs falls apart by itself": 1}, "layers": 9}, "how_steps_are_given": "Each functional's list is the reaction energy and the barrier (electronic, in eV), and log10 of the rate constant per second at 200, 300 and 400 °C. All are for the bare face, and count from reactants that lie apart, so crowding changes them. A rate is the constant times each reactant's coverage, and a landing's is for one site at its dose's pressure. The bonds and the prefactor are rev-vdW-DF2's, and the prefactor goes with the electronic barrier at 300 °C. The lists of fastest steps rank only scissions, chosen transfers and desorption, and not additions or most other reverse steps, which may be faster.", "cycle": {"simulation": "rev-vdW-DF2's at 575 °C", "outcome": "self-limited growth, off the film's composition, with solid SiO2 favoured", "its last cycle's balance for each Mo atom, to two figures, without traces but with side reactions, which an endless supply of gas can make huge": "MoO2Cl2(g) + 5 SiH4(g) → MoSi2(s) + SiCl2(g) + 2 SiO(g) + 10 H2(g)", "route": "One closed route along that cycle's net flows, for one unit of MoSi2. Others run beside it, so its net reaction needn't be the balance.", "net": {"reaction": "MoO2Cl2(g) + 5 SiH4(g) → MoSi2(s) + SiCl2(g) + 2 SiO(g) + 10 H2(g)", "electronic energy, and free energy at 200, 300 and 400 °C with each gas at 1 bar, in eV": {"rev-vdW-DF2": [1.11, -3.15, -3.95, -4.77], "r²SCAN+rVV10": [2.07, -2.19, -2.99, -3.81], "optB88-vdW": [1.67, -2.59, -3.39, -4.21], "RPBE": [1.98, -2.28, -3.08, -3.9]}, "agreement": "The functionals agree on the sign at 300 °C, where they differ by up to 0.96 eV, or 29% of its mean size.", "by_other_methods": {"about": "Enthalpy at 298 K, partly from measurement. The gases and the solid's free atoms are in each method, in Gaussians, with rev-vdW-DF2's vibrations. The atoms condense by their elements' measured enthalpies of sublimation (CRC Handbook, 2000), and a compound forms from its elements in rev-vdW-DF2. It has no spin–orbit coupling, whose lowering of a heavy atom would put deposition further downhill. No rate or simulation uses it. Against the tabulated enthalpies of 12 reductions of gaseous halides and oxides by H₂, the mean absolute error was 0.46 eV (20% of the mean size) in ωB97M-V, 0.55 (23%) in ωB97M(2) and 0.35 (15%) in CCSD(T). So ωB97M-V missed our pass mark (0.5 eV and 15%). On the 26 reactions by which the slabs' methods were checked, the mean absolute error was 0.72 eV (21% of the mean size) in ωB97M-V, 0.85 (25%) in ωB97M(2) and 0.32 (9.4%) in CCSD(T). On the 3 that burn ligands, the mean absolute error was 1.68 eV (2.7% of the mean size) in ωB97M-V, 1.68 (2.7%) in ωB97M(2) and 0.32 (2.1%) in CCSD(T) (on the 1 that gave a value). No scored case had Rh or Ir.", "enthalpy_at_25_°C_eV": {"CCSD(T)": -0.2, "ωB97M-V": -0.52, "ωB97M(2)": 0.43}}}, "doses": [{"dose": "MoO2Cl2", "sum": "MoO2Cl2(g) + 3 Si* → MoSi2(s) + SiCl2(g) + 2 O*", "steps": [{"step": "MoO2Cl2(g) → MoO2Cl2*", "rev-vdW-DF2": [-2.97, 0.0, 3.8, 3.7, 3.7], "r²SCAN+rVV10": [-3.19, 0.0, 3.8, 3.7, 3.7], "optB88-vdW": [-2.95, 0.0, 3.8, 3.7, 3.7], "RPBE": [-0.97, 0.0, 3.8, 3.7, 3.7]}, {"step": "MoO2Cl2* → MoO2Cl* + Cl*", "rev-vdW-DF2": [-0.13, 0.3, 9.6, 10.2, 10.6], "r²SCAN+rVV10": [-0.15, 0.3, 9.7, 10.2, 10.6], "optB88-vdW": [-0.12, 0.32, 9.4, 10.0, 10.5], "RPBE": [-0.59, 0.0, 12.9, 12.9, 12.9], "bonds_at_the_saddle": "Mo–Cl 3.25 Å", "log10_prefactor": 12.8}, {"step": "MoO2Cl* → MoO2* + Cl*", "rev-vdW-DF2": [-0.09, 0.36, 9.1, 9.8, 10.2], "r²SCAN+rVV10": [0.0, 0.44, 8.3, 9.1, 9.6], "optB88-vdW": [-0.08, 0.35, 9.2, 9.8, 10.3], "RPBE": [-0.13, 0.45, 8.1, 8.9, 9.5], "bonds_at_the_saddle": "Mo–Cl 3.69 Å", "log10_prefactor": 12.9}, {"step": "MoO2* → MoO* + O*", "rev-vdW-DF2": [0.81, 1.22, 0.1, 2.4, 3.9], "r²SCAN+rVV10": [0.9, 1.28, -0.5, 1.9, 3.5], "optB88-vdW": [0.82, 1.21, 0.2, 2.4, 4.0], "RPBE": [0.94, 1.32, -1.0, 1.4, 3.1], "bonds_at_the_saddle": "Mo–O 2.89 Å", "log10_prefactor": 13.1}, {"step": "MoO* → Mo(s) + O*, as at a kink, with no saddle by assumption", "reaction_energy_eV": {"rev-vdW-DF2": -0.57, "r²SCAN+rVV10": -0.6, "optB88-vdW": -0.57, "RPBE": -0.37}}, {"step": "1/2 Mo(s) + Si* → 1/2 MoSi2(s)", "times": "2", "reaction_energy_eV": {"rev-vdW-DF2": -0.33, "r²SCAN+rVV10": -0.4, "optB88-vdW": -0.3, "RPBE": -0.4}}, {"step": "Cl* + Si* → SiCl*", "rev-vdW-DF2": [0.14, 0.37, 8.5, 9.2, 9.6], "r²SCAN+rVV10": [0.07, 0.43, 7.8, 8.7, 9.2], "optB88-vdW": [0.07, 0.35, 8.7, 9.4, 9.8], "RPBE": [-0.12, 0.26, 9.6, 10.1, 10.5], "bonds_at_the_saddle": "Si–Cl 2.30 Å", "log10_prefactor": 12.5}, {"step": "SiCl* + Cl* → SiCl2*", "rev-vdW-DF2": [-0.01, 0.41, 8.0, 8.8, 9.3], "r²SCAN+rVV10": [0.02, 0.48, 7.3, 8.2, 8.8], "optB88-vdW": [-0.05, 0.39, 8.2, 9.0, 9.5], "RPBE": [0.03, 0.33, 8.8, 9.5, 9.9], "bonds_at_the_saddle": "Cl–Si 2.25 Å", "log10_prefactor": 12.4}, {"step": "SiCl2* → SiCl2(g)", "rev-vdW-DF2": [2.38, 2.38, -7.2, -3.0, -0.1], "r²SCAN+rVV10": [2.67, 2.67, -10.4, -5.6, -2.3], "optB88-vdW": [2.33, 2.33, -6.7, -2.6, 0.3], "RPBE": [1.65, 1.65, 0.5, 3.3, 5.3], "log10_prefactor": 17.9}]}, {"dose": "SiH4", "sum": "5 SiH4(g) + 2 O* → 2 SiO(g) + 10 H2(g) + 3 Si*", "steps": [{"step": "SiH4(g) → SiH4*", "times": "5", "rev-vdW-DF2": [-1.39, 0.0, 5.2, 5.1, 5.1], "r²SCAN+rVV10": [-1.52, 0.0, 5.2, 5.1, 5.1], "optB88-vdW": [-1.25, 0.0, 5.2, 5.1, 5.1], "RPBE": [-0.84, 0.0, 5.2, 5.1, 5.1]}, {"step": "SiH4* → SiH3* + H*", "times": "5", "rev-vdW-DF2": [0.13, 0.2, 11.7, 12.0, 12.2], "r²SCAN+rVV10": [0.06, 0.23, 11.3, 11.7, 12.0], "optB88-vdW": [0.25, 0.25, 10.9, 11.4, 11.7], "RPBE": [0.23, 0.23, 11.1, 11.5, 11.9], "bonds_at_the_saddle": "Si–H 2.41 Å", "log10_prefactor": 13.8}, {"step": "SiH3* → SiH2* + H*", "times": "5", "rev-vdW-DF2": [0.09, 0.1, 11.9, 12.1, 12.3], "r²SCAN+rVV10": [0.13, 0.13, 11.4, 11.7, 12.0], "optB88-vdW": [0.1, 0.1, 11.8, 12.0, 12.2], "RPBE": [0.14, 0.14, 11.3, 11.6, 11.9], "bonds_at_the_saddle": "Si–H 2.32 Å", "log10_prefactor": 13.0}, {"step": "SiH2* → SiH* + H*", "times": "5", "rev-vdW-DF2": [0.23, 0.23, 10.7, 11.2, 11.5], "r²SCAN+rVV10": [0.19, 0.19, 11.1, 11.5, 11.8], "optB88-vdW": [0.29, 0.29, 10.1, 10.6, 11.1], "RPBE": [0.28, 0.28, 10.1, 10.7, 11.1], "bonds_at_the_saddle": "Si–H 2.43 Å", "log10_prefactor": 13.2}, {"step": "SiH* → Si* + H*", "times": "5", "rev-vdW-DF2": [0.02, 0.29, 10.3, 10.8, 11.1], "r²SCAN+rVV10": [0.04, 0.39, 9.2, 9.9, 10.3], "optB88-vdW": [0.14, 0.35, 9.6, 10.2, 10.6], "RPBE": [0.16, 0.37, 9.5, 10.1, 10.5], "bonds_at_the_saddle": "Si–H 1.86 Å", "log10_prefactor": 13.3}, {"step": "Si* + O* → SiO*", "times": "2", "rev-vdW-DF2": [-0.15, 0.57, 6.6, 7.7, 8.4], "r²SCAN+rVV10": [-0.24, 0.6, 6.3, 7.4, 8.2], "optB88-vdW": [-0.15, 0.57, 6.5, 7.6, 8.4], "RPBE": [-0.25, 0.67, 5.5, 6.8, 7.6], "bonds_at_the_saddle": "O–Si 2.29 Å", "log10_prefactor": 12.7}, {"step": "SiO* → SiO(g)", "times": "2", "rev-vdW-DF2": [2.7, 2.7, -11.7, -6.8, -3.4], "r²SCAN+rVV10": [3.11, 3.11, -16.1, -10.5, -6.5], "optB88-vdW": [2.52, 2.52, -9.8, -5.3, -2.1], "RPBE": [2.16, 2.16, -6.0, -2.1, 0.6], "log10_prefactor": 16.9}, {"step": "2 H* → H2*", "times": "10", "rev-vdW-DF2": [-0.2, 0.04, 13.0, 13.1, 13.1], "r²SCAN+rVV10": [-0.16, 0.1, 13.0, 13.1, 13.1], "optB88-vdW": [-0.27, 0.0, 13.0, 13.1, 13.1], "RPBE": [-0.3, 0.0, 13.0, 13.1, 13.1], "bonds_at_the_saddle": "H–H 1.39 Å", "log10_prefactor": 13.4}, {"step": "H2* → H2(g)", "times": "10", "rev-vdW-DF2": [0.38, 0.38, 11.6, 12.2, 12.5], "r²SCAN+rVV10": [0.45, 0.45, 10.9, 11.5, 12.0], "optB88-vdW": [0.32, 0.32, 12.2, 12.6, 12.9], "RPBE": [0.16, 0.16, 13.0, 13.1, 13.1], "log10_prefactor": 15.5}]}]}, "competing_reactions": {"fastest_steps_of_each_reactant_and_ligand": {"MoO2Cl2*": [{"step": "MoO2Cl2* → MoO2Cl* + Cl*", "values": "as above"}, {"step": "MoO2Cl2* → MoOCl2* + O*", "rev-vdW-DF2": [0.03, 0.72, 5.9, 7.2, 8.2], "r²SCAN+rVV10": [0.09, 0.72, 5.9, 7.3, 8.2], "optB88-vdW": [0.02, 0.7, 6.1, 7.4, 8.3], "RPBE": [-0.2, 0.55, 7.7, 8.7, 9.5], "bonds_at_the_saddle": "Mo–O 2.71 Å", "log10_prefactor": 13.6}, {"step": "MoO2Cl2* + Si* → MoO2Cl* + SiCl*", "rev-vdW-DF2": [0.01, 0.83, 3.7, 5.2, 6.3], "r²SCAN+rVV10": [-0.08, 0.79, 4.1, 5.6, 6.6], "optB88-vdW": [-0.04, 0.82, 3.7, 5.3, 6.3], "RPBE": [-0.71, 0.68, 5.3, 6.6, 7.5], "bonds_at_the_saddle": "Mo–Cl 3.60 Å, Cl–Si 2.19 Å", "log10_prefactor": 12.5}, {"step": "MoO2Cl2* → MoO2Cl2(g)", "rev-vdW-DF2": [2.97, 2.97, -12.4, -7.0, -3.3], "r²SCAN+rVV10": [3.19, 3.19, -14.7, -8.9, -4.9], "optB88-vdW": [2.95, 2.95, -12.2, -6.9, -3.2], "RPBE": [0.97, 0.97, 8.9, 10.6, 11.7], "log10_prefactor": 19.1}], "SiH4*": [{"step": "SiH4* → SiH3* + H*", "values": "as above"}, {"step": "SiH4* → SiH4(g)", "rev-vdW-DF2": [1.39, 1.39, 2.0, 4.5, 6.2], "r²SCAN+rVV10": [1.52, 1.52, 0.7, 3.4, 5.3], "optB88-vdW": [1.25, 1.25, 3.5, 5.7, 7.3], "RPBE": [0.84, 0.84, 8.0, 9.4, 10.4], "log10_prefactor": 16.8}, {"step": "SiH4* + Cl* → SiH3* + HCl*", "rev-vdW-DF2": [1.0, 1.37, -0.2, 2.2, 3.9], "r²SCAN+rVV10": [0.96, 1.44, -1.0, 1.6, 3.4], "optB88-vdW": [1.08, 1.36, -0.1, 2.3, 4.0], "RPBE": [0.95, 1.38, -0.3, 2.1, 3.9], "bonds_at_the_saddle": "Si–H 2.09 Å, H–Cl 1.51 Å", "log10_prefactor": 14.3}]}, "the_precursor_alone": {"about": "One dose and purge of the precursor on the clean face at 400 °C, in rev-vdW-DF2's simulation.", "gases_given_off_less_taken_up_per_nm2": {"MoO2Cl2(g)": -10, "MoOCl3(g)": 5.8, "SiCl4(g)": 0.6, "MoCl4(g)": 0.014}, "left_on_each_nm2": {"O*": 14, "SiO*": 0.17}, "one_of_its_routes": "MoO2Cl2(g) → 1/3 Mo(s) + 2/3 MoOCl3(g) + 4/3 O*", "steps": [{"step": "MoO2Cl2(g) → MoO2Cl2*", "values": "as above"}, {"step": "MoO2Cl2* → MoO2Cl* + Cl*", "values": "as above"}, {"step": "MoO2Cl* → MoOCl* + O*", "rev-vdW-DF2": [0.12, 0.81, 4.6, 6.1, 7.1], "r²SCAN+rVV10": [0.15, 0.85, 4.2, 5.7, 6.8], "optB88-vdW": [0.12, 0.8, 4.7, 6.2, 7.2], "RPBE": [0.18, 0.99, 2.6, 4.4, 5.7], "bonds_at_the_saddle": "Mo–O 2.42 Å", "log10_prefactor": 13.2}, {"step": "MoOCl* → MoO* + Cl*", "times": "1/3", "rev-vdW-DF2": [0.6, 3.1, 4.7, 5.9], "r²SCAN+rVV10": [0.75, 0.97, 2.0, 3.8, 5.1], "optB88-vdW": [0.62, 0.89, 2.9, 4.6, 5.7], "RPBE": [0.63, 1.02, 1.5, 3.4, 4.7], "bonds_at_the_saddle": "Mo–Cl 3.73 Å", "log10_prefactor": 12.4}, {"step": "MoOCl* + Cl* → MoOCl2*", "times": "2/3", "rev-vdW-DF2": [0.03, 0.17, 10.4, 10.7, 10.9], "r²SCAN+rVV10": [0.09, 0.21, 9.9, 10.3, 10.6], "optB88-vdW": [0.02, 0.16, 10.5, 10.8, 11.0], "RPBE": [0.2, 0.41, 7.8, 8.5, 9.1], "bonds_at_the_saddle": "Mo–Cl 2.75 Å", "log10_prefactor": 12.2}, {"step": "MoOCl2* + Cl* → MoOCl3*", "times": "2/3", "rev-vdW-DF2": [0.19, 0.33, 8.8, 9.4, 9.9], "r²SCAN+rVV10": [0.18, 0.35, 8.6, 9.3, 9.7], "optB88-vdW": [0.19, 0.31, 9.0, 9.6, 10.0], "RPBE": [0.49, 0.49, 7.0, 8.0, 8.7], "bonds_at_the_saddle": "Mo–Cl 3.65 Å", "log10_prefactor": 12.4}, {"step": "MoOCl3* → MoOCl3(g)", "times": "2/3", "rev-vdW-DF2": [3.24, 3.24, -13.8, -8.0, -3.9], "r²SCAN+rVV10": [3.25, 3.25, -13.9, -8.0, -4.0], "optB88-vdW": [3.18, 3.18, -13.2, -7.4, -3.4], "RPBE": [1.2, 1.2, 8.0, 10.0, 11.4], "log10_prefactor": 20.5}, {"step": "MoO* → Mo(s) + O*, as at a kink, with no saddle by assumption", "times": "1/3", "values": "as above"}]}, "by_thermodynamics": {"about": "Each reactant's most favourable overall reaction by itself or with the film, whatever its rate, among the calculated solids and this network's gases, by rev-vdW-DF2's free energy at 300 °C.", "MoO2Cl2": {"reaction": "Mo3Si(s) + MoO2Cl2(g) → MoCl2(s) + SiO2(s) + 3 Mo(s)", "electronic energy, and free energy at 200, 300 and 400 °C with each gas at 1 bar, in eV": {"rev-vdW-DF2": [-3.62, -2.4, -2.17, -1.94], "r²SCAN+rVV10": [-4.18, -2.96, -2.73, -2.5], "optB88-vdW": [-4.03, -2.81, -2.58, -2.35], "RPBE": [-2.01, -0.79, -0.56, -0.33]}, "agreement": "The functionals agree on the sign at 300 °C, where they differ by up to 2.17 eV, or 108% of its mean size."}, "SiH4": {"reaction": "5/4 Mo3Si(s) + SiH4(g) → 3/4 Mo5Si3(s) + 2 H2(g)", "electronic energy, and free energy at 200, 300 and 400 °C with each gas at 1 bar, in eV": {"rev-vdW-DF2": [-0.94, -1.47, -1.57, -1.67], "r²SCAN+rVV10": [-0.94, -1.47, -1.57, -1.67], "optB88-vdW": [-0.76, -1.29, -1.38, -1.49], "RPBE": [-0.76, -1.28, -1.38, -1.49]}, "agreement": "The functionals agree on the sign at 300 °C, where they differ by up to 0.19 eV, or 13% of its mean size."}}, "decomposition_in_the_gas": {"method": "Single points in Gaussian bases in our DFT code, on PBE0-D3(BJ) structures, for the single steps that a search with the learned potential OrbMol-v2 found likeliest. Saddles have transition-state theory's rates, and bonds that break without one a ceiling, from rejoining at every collision. The rates are for 10 Pa of the vapour in 100 Pa of N2, and are forward ones alone, so less is lost where the products rejoin. Surfaces, chains and routes of several steps aren't counted, and can be far faster. Against 5 measured rates of silanes' and aluminium alkyls' eliminations at high pressure, the rates were off by a mean factor of 18.1 in ωB97M-V, 19.8 in PBE0-D3(BJ) and 86.0 in r²SCAN-D4. As free-energy barriers, in ωB97M-V, 8 differences between them of over 0.2 eV (0.68 on average) were 29% off, and 100% had the right sign. So ωB97M-V missed our pass mark (tenfold, with differences under 50% off and 85% right in sign). No transition metal's rate was checked, nor the slowing at low pressure. These rates aren't in the simulation.", "MoO2Cl2": {"fastest_at_400_°C": "MoO2Cl2 → MoO2Cl + Cl", "log10 of a ceiling on the calculated channels' forward rate per second at 200, 300 and 400 °C": {"ωB97M-V": [-27.8, -20.4, -15.4], "PBE0-D3(BJ)": [-28.8, -21.3, -16.1], "r²SCAN-D4": [-30.6, -22.7, -17.2], "ωB97M(2)": [-29.0, -21.4, -16.2], "CCSD(T)": [-27.8, -20.5, -15.4]}}, "SiH4": {"fastest_at_400_°C": "SiH4 → SiH2 + H2", "doubts": ["This molecule is one of the check's. At 837 °C and high pressure, ωB97M-V's rate for single molecules is 7.4 times too slow."], "log10 of the calculated channels' forward rate per second at 200, 300 and 400 °C": {"ωB97M-V": [-13.9, -9.4, -6.3], "PBE0-D3(BJ)": [-14.8, -10.2, -6.9], "r²SCAN-D4": [-15.2, -10.5, -7.2], "ωB97M(2)": [-14.9, -10.2, -7.0], "CCSD(T)": [-14.4, -9.8, -6.7]}}}}, "simulated_growth": {"about": "Simulated every 25 °C. Growth is the metal's atoms a nm² in the last cycle, and counts from 0.15. It's unlimited, as in chemical vapour deposition, if it's over 30 or if a dose of the precursor by itself still deposits over a quarter as much after 200 to 1,900 s of it, on the shared steps, which lack any traps or routes that this cycle's add. That deposit may then still be changing, by tenfold or more. What one reactant deposits otherwise is named at about that share, and etching is a net loss of the metal. Such rates assume an endless supply of gas. Self-limited growth needn't be saturated, since the cycle may clear the residues that stop a reactant by itself. A window is where growth is self-limited, the metal's share of the deposit is within 9 at.% of the film's, the precursor doesn't go on depositing with its residues, and no foreign solid is named. One is named only if it's favoured at the end of every dose (in unlimited growth, of the precursor's), among the elements and the incomplete set of compounds, nearly all binary, that were calculated. The face also has to hold over one atom a nm² of each of its foreign elements, even if only in whole ligands, so a solid may be favoured within a window too. Of several, the one that gains most for each of its atoms is named, though another may be more stable. All four functionals put every checked deposition from a halide, a carbonyl or RuO4 too far uphill, by about half of its enthalpy's mean size, so a lack of growth, or etching, may be false even where they agree.", "doubt": "SiO leaves as fast as its vapour pressure in the model allows at 550 to 650 °C in rev-vdW-DF2; 550 to 650 °C in optB88-vdW; 425 to 550 °C in RPBE. That rate is an upper bound, and the pressure can be several powers of ten off, so any etching, onset or end of growth there is unsure. Near or below the simulated amounts of O*, DFT's layers rebuild the face or react, so their saturation is unsure, and a real face may go on reacting.", "rev-vdW-DF2": {"outcomes": {"50 to 550 °C": "no growth of Mo3Si, with solid SiO2 favoured", "575 to 625 °C": "self-limited growth, off the film's composition, with solid SiO2 favoured", "650 °C": "self-limited growth, off the film's composition, with solid SiO2 favoured; a dose converts or removes nearly all of the main solid within reach, so the amounts may depend on that assumed depth"}, "°C": [100, 150, 200, 250, 300, 350, 400], "Mo in a cycle": [0.018, 0, 0, 0, 0, 0, 0], "Si in a cycle": [0.037, 0, 0, 0, 0, 0, 0], "Mo from the precursor alone": [0.0071, 0, 0, 0, -0.01, 0, 0], "still_changing_in_the_last_cycle": "125 and 525 °C", "earlier_cycles_that_did_grow_where_the_last_doesn't,_if_ten_or_more": {"150 °C": 11}, "at_400_°C_where_the_cycles_give_no_growth": {"left_on_each_nm2": {"O*": 15, "Si*": 6.1, "SiO*": 3.9}}}, "r²SCAN+rVV10": {"outcomes": {"50 to 650 °C": "no growth of Mo3Si, with solid SiO2 favoured"}, "°C": [100, 150, 200, 250, 300, 350, 400], "Mo in a cycle": [0, 0, 0, 0, 0, 0, 0], "Si in a cycle": [0.0077, 0, 0, 0, 0, 0, 0], "Mo from the precursor alone": [0, 0.028, 0, 0, 0, 0, 0], "still_changing_in_the_last_cycle": "125 °C", "earlier_cycles_that_did_grow_where_the_last_doesn't,_if_ten_or_more": {"150 °C": 13}, "at_400_°C_where_the_cycles_give_no_growth": {"left_on_each_nm2": {"O*": 16, "Si*": 14, "SiO*": 1.3}, "most_limiting_step": "The face is still slowly filling with O, of which the doses remove less than they bring."}}, "optB88-vdW": {"outcomes": {"50 to 550 °C": "no growth of Mo3Si, with solid SiO2 favoured", "575 to 650 °C": "self-limited growth, off the film's composition, with solid SiO2 favoured"}, "°C": [100, 150, 200, 250, 300, 350, 400], "Mo in a cycle": [0.019, 0, 0, 0, 0, 0, 0], "Si in a cycle": [0.038, 0, 0, 0, 0, 0, 0], "Mo from the precursor alone": [0.008, 0, 0, 0, 0, 0, 0], "still_changing_in_the_last_cycle": "125 and 525 °C", "at_400_°C_where_the_cycles_give_no_growth": {"left_on_each_nm2": {"O*": 15, "SiO*": 5.3, "Si*": 2.0}}}, "RPBE": {"outcomes": {"50 to 425 °C": "no growth of Mo3Si, with solid SiO2 favoured", "450 to 475 °C": "self-limited growth, off the film's composition, with solid SiO2 favoured", "500 to 625 °C": "self-limited growth, off the film's composition; a dose converts or removes nearly all of the main solid within reach, so the amounts may depend on that assumed depth", "650 °C": "etching; a dose converts or removes nearly all of the main solid within reach, so the amounts may depend on that assumed depth"}, "°C": [100, 150, 200, 250, 300, 350, 400], "Mo in a cycle": [0, 0.011, 0, 0, 0, 0, 0.022], "Si in a cycle": [0, 0.023, 0, 0, 0, 0, 0.044], "Mo from the precursor alone": [0, 0, 0, 0, 0, 0, -0.032], "still_changing_in_the_last_cycle": "150 °C", "earlier_cycles_that_did_grow_where_the_last_doesn't,_if_ten_or_more": {"150 °C": 15, "175 °C": 10}, "at_400_°C_where_the_cycles_give_no_growth": {"left_on_each_nm2": {"O*": 12, "SiO*": 5.9, "Si*": 0.17}, "most_limiting_step": "SiO* → SiO(g), in the dose and purge of SiH4. Its barrier on the bare face is 2.16 eV. Made ten times faster both ways, it raises the growth a few cycles later from 0.022 to 0.21, the most of 14 tried that pile up no residue. Over the last 20 of 200 more cycles the mean growth is 0.21 with that haste, and 0.022 without. The gas's vapour pressure may be what limits it."}}, "rev-vdW-DF2, if every adsorbate crowds every other": {"50 to 450 °C": "no growth of Mo3Si, with solid SiO2 favoured", "475 to 625 °C": "self-limited growth, off the film's composition, with solid SiO2 favoured", "650 °C": "self-limited growth, off the film's composition"}, "rev-vdW-DF2, if a metal atom can join or leave the film with one halogen, as at a kink": {"50 to 550 °C": "no growth of Mo3Si, with solid SiO2 favoured", "575 to 625 °C": "self-limited growth, off the film's composition, with solid SiO2 favoured", "650 °C": "self-limited growth, off the film's composition, with solid SiO2 favoured; a dose converts or removes nearly all of the main solid within reach, so the amounts may depend on that assumed depth"}}, "one_simulated_cycle": {"about": "Cycle 61 of rev-vdW-DF2's simulation at 575 °C, on each nm². Only the largest amounts are given.", "doses": [{"dose": "MoO2Cl2", "gases_given_off_less_taken_up": {"MoO2Cl2(g)": -0.24, "SiCl2(g)": 0.24, "SiO(g)": 0.15}, "left_after_its_purge": {"O*": 14, "Si*": 6.6, "SiO*": 3.8}, "change_in_solids": {"MoSi2(s)": 0.24}}, {"dose": "SiH4", "gases_given_off_less_taken_up": {"H2(g)": 2.4, "SiH4(g)": -1.2, "SiO(g)": 0.32}, "left_after_its_purge": {"O*": 15, "Si*": 7.9, "SiO*": 3.3}, "change_in_solids": {}}]}, "simulated_window_up_to_400_°C": {"rev-vdW-DF2": "none", "r²SCAN+rVV10": "none", "optB88-vdW": "none", "RPBE": "none", "agreement": "No functional has one.", "rev-vdW-DF2, if every adsorbate crowds every other": "none", "rev-vdW-DF2, if a metal atom can join or leave the film with one halogen, as at a kink": "none"}}